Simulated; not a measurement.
{"formula": "PbOsF6", "space_group": "P-1", "property": "effective masses", "method": {"name": "r²SCAN without spin–orbit coupling or phonons, as the bare bands' conductivity masses, averaged over each edge's carriers at 300 K", "program": "The DFT code and BoltzTraP2 26.3.1"}, "notes": ["A carrier's mass is the harmonic mean over directions.", "The distance to the next band is the least at one k-point, among the states within 0.1 eV of the edge.", "Spin–orbit coupling on its heavy atoms can change the masses markedly.", "The moments are held in their order, which a real crystal may have lost at 300 K. Another order, even of nearly the same energy, can halve or double a heavy mass.", "Values are capped at 50 mₑ. A heavier mass is only rough, and the interpolation's noise can make it far too light.", "The remaining notes are on the crystal's structure and ground state.", "The magnetic orders were compared without spin–orbit coupling, which is strong on Os, and can change which is lowest.", "r²SCAN can choose the wrong magnetic order, or give one to a crystal that really has none."], "caution": "Some of these results are doubtful; see the notes after them.", "values": {"electron_mass_mₑ": 32, "electron_masses_by_direction_mₑ": {"at 14° from [101]": 14, "at 10° from b": "over 50", "at 19° from [10−1]": "over 50"}, "electron_density_of_states_mass_mₑ": 18, "effective_density_of_conduction_states_at_300_K_per_cm3": 1.9e+21, "distance_to_the_next_conduction_band_of_its_spin_eV": 0.0, "hole_mass_mₑ": 14, "hole_masses_by_direction_mₑ": {"at 10° from [111]": 6.6, "at 7° from a": 20, "at 11° from [01−1]": "over 50"}, "hole_density_of_states_mass_mₑ": 12, "effective_density_of_valence_states_at_300_K_per_cm3": 1.1e+21, "distance_to_the_next_valence_band_of_its_spin_eV": 0.57}, "structure": {"cell": {"a": 4.661, "b": 5.591, "c": 5.705, "alpha": 96.56, "beta": 106.9, "gamma": 113.24}, "sites": [["Pb", "1a", 0, 0, 0], ["Os", "1g", 0, 0.5, 0.5], ["F", "2i", 0.1011, 0.2573, 0.6796], ["F", "2i", 0.2348, 0.4641, 0.2739], ["F", "2i", 0.3664, 0.8243, 0.7654]], "relaxed_in": "r²SCAN", "starting_structure": "a calculated one, made by putting other elements into a structure from the Materials Project or the Crystallography Open Database and relaxing it with the learned potential PET-OMat"}, "ground_state": {"method": "r²SCAN", "program": "dft", "energy_above_hull_meV_per_atom": 76, "magnetic_order": "antiferromagnetic", "kind_of_order_is_decided_in_this_method": false}, "notes_on_the_results": {"notes": ["Electrons: 14.3 mₑ at 14° from [101], 51 at 10° from b and 320 at 19° from [10−1], with a harmonic mean of 32.4. Their density-of-states mass, with all bands and valleys, is 18.2 mₑ. At the edge's own wavevector, the next band of its spin lies 0.15 eV higher. Among the states within 0.1 eV of the edge, that vertical distance falls to zero.", "Holes: 6.57 mₑ at 10° from [111], 19.7 at 7° from a and 140 at 11° from [01−1], with a harmonic mean of 14.3. Their density-of-states mass, with all bands and valleys, is 12.5 mₑ. At the edge's own wavevector, the next band of its spin lies 0.63 eV lower. Among the states within 0.1 eV of the edge, that vertical distance falls to about 0.57 eV.", "HSE06 puts a band edge in another valley, so the masses may differ from these.", "The gap of these bands, 0.81 eV, is well under HSE06's, 2.30, so their edges may be other states than the real ones, or have other shapes.", "The magnetic cell is twice as large as the crystal's primitive cell. That folds the bands, so the next band can be the same one, brought from another wavevector.", "The remaining notes are on the crystal's structure and ground state.", "The crystal's relaxation began in space group R-3 with 8 atoms in the primitive cell, and didn't keep that symmetry.", "The magnetic order is undecided, since the lowest states are too close to rank with confidence.", "Without a U, the gap in r²SCAN of a compound with moments on an open d shell can be several times too narrow."], "on_the_method": {"known_error": "We have no test on magnets or on bands as narrow as its electrons' and holes', whose masses depend strongly on the functional, and whose real carriers often hop as small polarons."}}, "run_times": {"this_property": ["r²SCAN single point with band energies, 5 runs (16 atoms, 168 k-points, spin-polarised): from 11 s (bands at 1 k-point) to 69 s (bands at 320 k-points) on 16 vCPUs, summing to 3.6 min.", "BoltzTraP2, band interpolation and Boltzmann transport (16 atoms, 6 bands, 302 irreducible k-points): 4 s on 4 vCPUs (Intel Xeon).", "Together these used 58 vCPU-minutes."]}}